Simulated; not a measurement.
{"formula": "Li3Bi2ScS6", "space_group": "C2/m", "property": "refractive index and optical absorption", "method": {"name": "r²SCAN by independent particles, moved to HSE06's gap, without excitons, local fields, phonons or spin–orbit coupling", "program": "dft", "known_error": "In our tests on 54 crystals with direct gaps over 1.2 eV, it missed the refractive index measured below the gap by 3% on average, while Abbe numbers were about a quarter too high, and absorption near the edge was often only half the measured."}, "notes": ["If p, d or f levels of Bi form a band edge, spin–orbit coupling mixes them, which can brighten a weak or forbidden transition, though not one that parity forbids, and can shrink the spread between polarisations.", "The onsets share the error of HSE06's gap. In our tests on 56 compounds of Tl, Pb or Bi, HSE06 without spin–orbit coupling missed the measured gap by 0.5 eV on average, and was usually too wide.", "Coordinates of k are in the reciprocal axes of the conventional cell.", "The remaining notes are on the crystal's structure and ground state.", "Without spin–orbit coupling, the gap in r²SCAN of a compound of Pb, Bi or Po can be far wider than the real one, as it is in PbTe and Bi₂Te₃.", "With spin–orbit coupling a gap in r²SCAN is usually too narrow, so it needn't be nearer the real one than the gap without."], "caution": "Some of these results are doubtful; see the notes after them.", "values": {"refractive_index_at_long_wavelengths": 2.83, "electronic_permittivity": 8.04, "refractive_index_at_589_nm": 3.12, "refractive_index_at_589_nm_by_polarisation": {"perpendicular to the ab plane": 2.9, "along b": 3.23, "along a": 3.23}, "birefringence_at_long_wavelengths": 0.221, "birefringence_at_589_nm": 0.331, "abbe_number": null, "onset_of_direct_absorption_at_1_per_μm_eV": 2.99, "onset_above_band_gap_eV": 0.61, "onset_of_direct_absorption_at_10_per_μm_eV": 3.14, "direct_absorption_at_589_nm_per_μm": 0, "efficiency_of_an_ideal_solar_cell_0.5_μm_thick_by_direct_absorption_percent": 3.9}, "structure": {"cell": {"a": 6.746, "b": 11.701, "c": 6.603, "beta": 109.94}, "sites": [["Li", "2a", 0, 0, 0], ["Li", "4g", 0, 0.334, 0], ["Bi", "4h", 0, 0.1666, 0.5], ["Sc", "2d", 0, 0.5, 0.5], ["S", "4i", 0.2702, 0, 0.7489], ["S", "8j", 0.2409, 0.3437, 0.7528]], "relaxed_in": "r²SCAN", "starting_structure": "a calculated one from the Alexandria database"}, "ground_state": {"method": "r²SCAN", "program": "dft", "energy_above_hull_meV_per_atom": 15, "magnetic_order": "none"}, "notes_on_the_results": {"notes": ["Every transition is moved up by 0.37 eV, which makes the least direct gap 2.79 eV, as in HSE06. The band gap in HSE06 is 2.37 eV, and without phonons nothing is absorbed between the two.", "The transition across r²SCAN's least direct gap, at the zone-boundary point k = (0, 1, 0), is weak: its Kane energy 2|p|²/m is 0.06 eV, as a mean over polarisations. The first transition at that point whose mean Kane energy is 1 eV or more lies 0.19 eV higher.", "Some polarisation reaches 1 per μm at 2.97 eV, and at 3.15 eV all of them do, a spread of 0.18 eV. The first polarisation lies at 7° from a and the last nearly perpendicular to the ab plane, 89° apart.", "Up to 10 eV, the mean ε₂, smoothed by 0.1 eV, has peaks of 8.5 at 3.5 eV and 17 at 4.4 eV.", "The mean index rises by 0.2807 from 656 to 486 nm, for an Abbe number of 7.6, which doesn't count, since with phonons the crystal would absorb some of that light across its indirect gap.", "Sunlight (AM1.5G) offers 7.8 mA/cm² above the band gap of 2.37 eV, of which a film 500 nm thick on a mirror, with no reflection at its front, absorbs 2.1 by direct transitions. With only the radiative loss of a perfect absorber with that gap, a film's efficiency would be 3.9%. With so indirect a gap a real film also absorbs with a phonon's help, as silicon does, and could be far more efficient.", "Spin–orbit coupling, which is left out, narrows the least direct gap by 0.55 eV, and may move the onsets by as much. A solar cell's efficiency could be far from this one."]}, "run_times": {"this_property": ["HSE06 single point with band energies (12 atoms, 36 k-points, bands at 4 k-points): 9 s on 16 vCPUs (AMD EPYC).", "r²SCAN single point with independent-particle optics (12 atoms, 80 k-points, 96 bands, k·p interpolation between the k-points): 40 s on 4 vCPUs (AMD EPYC).", "r²SCAN single point with independent-particle optics (12 atoms, 80 k-points, 1 k-point for the optics, 25 empty bands): 13 s on 4 vCPUs (AMD EPYC).", "Together these used 5.9 vCPU-minutes."]}}